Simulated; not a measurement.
{"formula": "Li4GeSiO6", "space_group": "C2", "property": "effective masses", "method": {"name": "r²SCAN without spin–orbit coupling or phonons, as the bare bands' conductivity masses, averaged over each edge's carriers at 300 K", "program": "The DFT code and BoltzTraP2 26.3.1", "known_error": "In our tests against HSE06 with spin–orbit coupling, r²SCAN's mean masses were 8% off for the electrons of 12 semiconductors and 13% off for the holes of nine, which were mostly too light."}, "notes": ["A carrier's mass is the harmonic mean over directions.", "The distance to the next band is the least at one k-point, among the states within 0.1 eV of the edge.", "Coordinates of k are in the reciprocal axes of the conventional cell.", "The remaining notes are on the crystal's structure and ground state.", "The gap in r²SCAN is typically 20 to 30% too narrow, by our tests."], "values": {"electron_mass_mₑ": 0.68, "electron_masses_by_direction_mₑ": {"along b": 0.58, "at 10° from a": 0.59, "at 10° from the normal to the ab plane": 0.97}, "electron_density_of_states_mass_mₑ": 0.68, "effective_density_of_conduction_states_at_300_K_per_cm3": 1.4e+19, "conduction_bottom_at": "Γ", "distance_to_the_next_conduction_band_eV": 2.63, "hole_mass_mₑ": 2.3, "hole_masses_by_direction_mₑ": {"along [101]": 1.5, "along b": 2.2, "at 2° from [10−1]": 5.0}, "hole_density_of_states_mass_mₑ": 2.8, "effective_density_of_valence_states_at_300_K_per_cm3": 1.2e+20, "valence_top_at": "zone-boundary point k = (0, 1, 0)", "distance_to_the_next_valence_band_eV": 0.09}, "structure": {"cell": {"a": 4.838, "b": 8.37, "c": 4.983, "beta": 109.18}, "sites": [["Li", "2a", 0, 0, 0], ["Li", "2a", 0, 0.3201, 0], ["Li", "2a", 0, 0.6677, 0], ["Li", "2b", 0, 0.1609, 0.5], ["Ge", "2b", 0, 0.4939, 0.5], ["Si", "2b", 0, 0.8287, 0.5], ["O", "4c", 0.2089, 0.668, 0.7189], ["O", "4c", 0.2338, 0.8395, 0.2844], ["O", "4c", 0.2451, 0.9754, 0.7176]], "relaxed_in": "r²SCAN", "starting_structure": "a calculated one from the Open Quantum Materials Database"}, "ground_state": {"method": "r²SCAN", "program": "dft", "energy_above_hull_meV_per_atom": 43, "magnetic_order": "none"}, "run_times": {"this_property": ["r²SCAN single point with band energies (12 atoms, 100 k-points, bands at 159 k-points): 21 s on 4 vCPUs (Intel Xeon).", "r²SCAN single point with band energies, 4 runs (12 atoms, 100 k-points): from 7 s (bands at 259 k-points) to 21 s (bands at 320 k-points) on 16 vCPUs (Intel Xeon), summing to 50 s.", "BoltzTraP2, band interpolation and Boltzmann transport (12 atoms, 6 bands, 680 irreducible k-points): 19 s on 4 vCPUs (AMD EPYC).", "Together these used 16 vCPU-minutes."]}}